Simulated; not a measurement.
{"formula": "Y4PtAu3", "space_group": "Pmm2", "property": "orbital make-up of the electronic states", "method": {"name": "r²SCAN, with Löwdin's projections of the states", "program": "our DFT code", "known_error": "In our tests on 61 crystals, our DFT code and VASP agreed within 0.05 eV on a centre and 1 point on a share nine times in ten, but another choice of orbitals often changes a share by 10 to 60% of itself, and typically moves a centre by 0.1 eV, or by 0.3 for an early metal's d and 0.7 for a metal's p."}, "notes": ["Our DFT code projects the states on free atoms' orbitals, made orthogonal by Löwdin's method, and our own script averages over energy, so counts and shares are approximate.", "A shell's centre is the mean energy of the middle 80% of its filled states, over all its element's atoms, and its marks are the means around their 10% and 90% points. Its count includes its share of the bonds, so a formally empty shell has one too.", "Energies are from the Fermi level, and states are counted down to −12 eV, or −17 for Y 4d. A shell may have gaps between its marks, so its centre is a mean and needn't be a level. Weight in a distant band can pull a mark far out, and the centre too.", "Densities of states are of both spins, and are converged to about 5%, except beside narrow peaks and in dips. Those at the Fermi level are averaged over about 0.1 eV, so beside a steep edge they take in its tail.", "The rest of the states lies in shells that aren't named, such as most elements' outer s, or in no orbital, as between the atoms. Most metals' empty p shells aren't projected on, so their neighbours' counts and shares take in part of that weight.", "The d shell of Y is wide enough to take in part of the neighbours' states, so its weight in the filled states and at the Fermi level can be too high.", "These states are calculated without spin–orbit coupling, which would split Au 5d and Pt 5d."], "values": {"filled_shells": {"Y 4d": {"electrons_per_atom": 2.1, "centre_eV": -2.48, "lower_mark_eV": -5.8, "upper_mark_eV": -0.3}, "Pt 5d": {"electrons_per_atom": 9.0, "centre_eV": -3.37, "lower_mark_eV": -4.7, "upper_mark_eV": -2.6}, "Au 5d": {"electrons_per_atom": 9.6, "centre_eV": -5.24, "lower_mark_eV": -5.9, "upper_mark_eV": -4.2}}, "states_at_the_fermi_level_per_eV_per_atom": 0.65, "mean_states_per_eV_per_atom_in_ranges_from_the_fermi_level": {"−1.5 to 0 eV": 0.51, "−0.3 to 0 eV": 0.54, "0 to 0.3 eV": 0.69, "0 to 1.5 eV": 0.75}, "shares_at_the_fermi_level_percent": {"Y 4d": 69, "Au 5d": 3, "Pt 5d": 2, "the rest": 27}, "states_at_the_fermi_level_per_eV_per_atom_of_its_element": {"Y 4d": 0.89, "Pt 5d": 0.087, "Au 5d": 0.044}}, "structure": {"cell": {"a": 3.757, "b": 4.612, "c": 10.795}, "sites": [["Y", "1a", 0, 0, 0], ["Y", "1b", 0, 0.5, 0.2855], ["Y", "1c", 0.5, 0, 0.5159], ["Y", "1d", 0.5, 0.5, 0.7824], ["Pt", "1a", 0, 0, 0.7331], ["Au", "1b", 0, 0.5, 0.5594], ["Au", "1c", 0.5, 0, 0.2342], ["Au", "1d", 0.5, 0.5, 0.0586]], "relaxed_in": "r²SCAN", "starting_structure": "a calculated one from the Alexandria database"}, "ground_state": {"method": "r²SCAN", "program": "our DFT code", "energy_above_hull_meV_per_atom": 1, "magnetic_order": "none"}, "notes_on_the_results": {"notes": ["Within 1.5 eV of the Fermi level the density of states, per eV and atom and averaged over about 0.1 eV, is highest (1.01) at the upper end of that range. Within 1.5 eV of the Fermi level it is lowest (0.25) at the lower end of that range."]}, "run_times": {"this_property": ["Our DFT code, r²SCAN single point with density of states (8 atoms, 320 k-points, 1,512-point k-mesh for the density of states): 47 s on 16 vCPUs (AMD EPYC)."]}}